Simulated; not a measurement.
{"formula": "CdBe2Se3", "space_group": "Fdd2", "property": "point defect", "of": {"defect": "Se on Cd's site"}, "method": {"name": "r²SCAN supercell at one k-point, searched from several starting structures in PBEsol, corrected for its size, and set against HSE06's band edges", "program": "VASP 6.6.1, with our DFT code for the band edges and the permittivity, and pydefect 0.10.1 for the correction"}, "notes": ["Charges from +4 to −2 were calculated, in a supercell of 72 atoms whose images lie 10.8 Å apart. There, at one mean-value k-point, away from Γ, VASP relaxed 27 defect structures with PBEsol, and then, with r²SCAN, the best at each charge that the defect held. A relaxation stops, often at its first step in the second functional, once it is predicted to gain under 4 meV more in the first or 8 meV in the second, and that gain is counted. One that runs out of steps may have up to 50 meV left. The size correction (after Kumagai and Oba) uses a static permittivity of 8.8 to 9.3 by axis.", "The remaining notes are on the crystal's structure and ground state.", "The gap in r²SCAN is typically 20 to 30% too narrow, by our tests."], "caution": "Some of these results are doubtful; see the notes after them.", "structure": {"cell": {"a": 7.817, "b": 23.376, "c": 10.769}, "sites": [["Cd", "16b", 0.0056, 0.172, 0], ["Be", "8a", 0, 0, 0.0007], ["Be", "8a", 0, 0, 0.4989], ["Be", "16b", 0.0016, 0.1649, 0.4972], ["Se", "16b", 0.0033, 0.2635, 0.1389], ["Se", "16b", 0.0268, 0.4243, 0.6218], ["Se", "16b", 0.0283, 0.082, 0.6102]], "relaxed_in": "r²SCAN", "starting_structure": "a calculated one from the Alexandria database"}, "values": {"host_band_gap_eV": 3.34, "stable_charges": [2, 1, 0, -2], "further_charges_may_be_stable": true, "transition_levels": [{"charges": "+2/+1", "above_valence_band_eV": 0.27, "below_conduction_band_eV": 3.07}, {"charges": "+1/0", "above_valence_band_eV": 0.73, "below_conduction_band_eV": 2.61}, {"charges": "0/-2", "above_valence_band_eV": 1.81, "below_conduction_band_eV": 1.53}], "formation_energy_with_fermi_level_at_valence_band_top_eV": {"+2": 0.62, "+1": 0.89, "0": 1.62, "-1": 3.51, "-2": 5.24}, "formation_energy_with_fermi_level_in_mid_gap_eV": 1.62, "growth_for_these_energies": {"favours_the_defect": "most", "chemical_potentials_from_elements_at_0_K_eV": {"Se": 0.0, "Cd": -1.53}, "in_equilibrium_with": ["the phases into which the crystal would decompose, in its place", "elemental Se", "solid CdSe from the Materials Project"]}, "opposite_growth": {"chemical_potentials_from_elements_at_0_K_eV": {"Se": -1.53, "Cd": 0.0}, "in_equilibrium_with": ["the phases into which the crystal would decompose, in its place", "elemental Cd", "solid CdSe from the Materials Project"], "adds_to_formation_energy_eV": 3.06}, "unpaired_electrons": {"+2": 0, "+1": 1, "0": 0, "-2": 0}, "capture_of_a_carrier": {"charge_before": -2, "captures": "hole", "zero_phonon_line_eV": 1.74, "relaxation_energy_eV": 0.42, "mean_phonon_energy_meV": 36, "huang_rhys_factor": 11.7, "classical_barrier_to_nonradiative_capture_eV": 1.05, "emission_peak_if_radiative_eV": 1.32, "emission_width_at_300_K_eV": 0.37}}, "ground_state": {"method": "r²SCAN", "program": "our DFT code", "energy_above_hull_meV_per_atom": 52, "magnetic_order": "none"}, "notes_on_the_results": {"notes": ["Aligned by the mean electrostatic potential, HSE06's valence-band top lies 0.31 eV below r²SCAN's, and its conduction-band bottom 0.11 eV above r²SCAN's, whose gap is 2.92 eV with the supercell's settings. Unless it is said below, a deep level stays put while those edges move, so its depth changes by that edge's shift.", "The level (0/−2) takes more than one electron at once, but there the charge −1 lies 0.07 eV higher, so near that a negative U isn't shown.", "At a charge of +2, it has 4 Se at 2.51 to 2.65 Å, where Cd had 4 Se at 2.61 Å. At a charge of +1, with one unpaired electron and 80% of the atoms' spin on two Se, it has 4 Se at 2.54 to 3.04 Å, where Cd had 4 Se at 2.61 Å, and lies 0.4 Å off the site. At a charge of 0, it has 3 Se at 2.53 to 2.61 Å, where Cd had 4 Se at 2.61 Å (of which 1 Se is now 3.33 Å away), and lies 0.7 Å off the site. At a charge of −2, it has 1 Be at 2.17 Å and 1 Se at 2.32 Å, where Cd had 4 Se at 2.61 Å (of which 3 Se are now 3.02 to 3.59 Å away), and lies 1.6 Å off the site, and one Se atom has moved 0.8 Å away from the defect's site.", "These energies put the crystal 52 meV per atom above its competing phases of other formulas, so it is taken as level with them, which narrows the chemical potentials' range or fixes them.", "At a charge of −2 the defect can capture a hole from the valence-band top, which frees 1.74 eV. The atoms then move, by 4.5 amu^½ Å in mass-weighted distance, and give 0.42 eV to phonons, so the emission peaks at 1.32 eV. Of that relaxation, 0.10 eV is the correction for the cell's size, mostly for the ions' polarisation beyond it. The motion and its forces are only those within the cell. By the forces that set off that motion, the phonons' mean energy is 36 meV, and so the Huang–Rhys factor is 12. That makes the band 0.29 eV wide at half its height in the cold, and 0.37 eV at 300 K. The two states' parabolas cross 1.0 eV up, which is the classical barrier to capture without light. Any error in HSE06's gap passes into these energies. This capture is at the level (−1/−2), 1.74 eV above the valence-band top and 1.61 eV below the conduction-band bottom. That isn't among the levels above, since the state at a charge of −1 misses being stable by 0.07 eV where it comes nearest. In that state, with one unpaired electron and 68% of the atoms' spin on two Se, it has 1 Be at 2.29 Å and 1 Se at 2.31 Å, where Cd had 4 Se at 2.61 Å (of which 3 Se are now 2.91 to 3.47 Å away), and lies 1.4 Å off the site. Stiff modes rule the phonons' mean energy, so the Huang–Rhys factor is a lower bound. In our tests in GaN, this method's emission peaks were 0.15 to 0.9 eV too low.", "That near the valence-band top, and at so high a charge, (+2/+1) may not lie in the gap at all, given the error of the correction for the cell's size.", "With the Fermi level less than 0.72 eV below the conduction-band bottom its energy is below zero, so it would form until it had pushed the Fermi level back. No growth is in equilibrium with so unstable a crystal. Its own atoms' chemical potentials are on average 0.05 eV higher than those that are used, and one element's may be many times that, which would shift the formation energies, but not the levels.", "The level (+2/+1) lies inside r²SCAN's own valence band, and would leave the gap if it moved with that edge to HSE06's. Only the nearest neighbours are listed, so longer bonds may be left out. HSE06 often makes so wide a gap too narrow, by a few tenths of an eV or, in the widest, by over 2 eV, so levels may lie further from one edge or both than is given, and one just inside the true gap may be missed. The edges' error also passes into the formation energies of charged states, and of those with a shallow or localised carrier."], "on_the_method": {"known_error": "This sort of defect wasn't checked systematically, but donors' levels deeper than 0.1 eV were 0.4 eV from measured ones on average, and anion vacancies' 0.6 eV; formation energies were 0.5 eV off for Schottky and Frenkel pairs, nearly all in halides, and a like calculation of neutral oxygen vacancies was 0.8 eV off."}}, "run_times": {"this_property": ["Our DFT code, r²SCAN single point (24 atoms, 25 k-points): 26 s on 4 vCPUs (AMD EPYC).", "Our DFT code, HSE06 single point with band energies (24 atoms, 25 k-points, bands at 2 k-points): 4.1 min on 16 vCPUs (AMD EPYC).", "Our DFT code, r²SCAN single point with band energies (24 atoms, 48 k-points, bands at 4 k-points): 36 s on 4 vCPUs (AMD EPYC).", "Our DFT code, r²SCAN DFPT Γ-point phonons, permittivity and Born charges with their ground state (24 atoms, 32 k-points, further k-points of its own for the field's response): 3.4 min on 16 vCPUs (AMD EPYC).", "pydefect, finite-size charge corrections, 27 runs: 2 to 3 s each on 4 vCPUs, summing to 63 s.", "Its runs, timed or not, include those on the perfect crystal, and any on an element, but not those behind its hull of competing phases."]}}